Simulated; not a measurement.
{"formula": "SrPt3In3", "space_group": "Pmmn", "property": "relaxed structure and formation energy", "method": {"name": "r²SCAN", "program": "our DFT code", "known_error": "On alloys and other crystals with few anions or none in our tests, it missed measured formation enthalpies by 0.05 eV per atom and volumes by 1.5% on average. Its competing phases and elements may have used any of our builds. Put on one zero, their energies agreed within 0.13 meV per atom in nine of ten, but about one magnetic run in fifty ended in another state."}, "notes": ["A learned potential took the relaxation's first steps, and DFT finished it. No distortion of lower symmetry was looked for, except any that an order of spins or orbitals brings, so the crystal may be unstable against one.", "The values with spin–orbit coupling rest on a further run, with no atom moved. All the others leave it out. In our tests on six compounds, our DFT code and VASP differed by 0.01 eV per atom on average in the coupling's effect on the formation energy.", "The hull is built from a list of measured and predicted phases of these elements, in the same method. Most of those were relaxed by a learned potential and then loosely by DFT, which in a few left the potential's cell as it was.", "In our tests the cohesive energies of 22 transition metals missed by 0.4 eV per atom on average, and a compound carries its elements' errors in proportion.", "The states at the Fermi level are averaged over about 0.1 eV.", "A label such as Pt1 counts that element's sites, in the structure's order.", "The formation energy is relative to fcc Sr (ferromagnetic in r²SCAN, unlike the real metal; the moments lower that metal by about 8 meV per Sr atom), fcc Pt and tetragonal In.", "Our list of phases has no other structure of this formula, so none was compared."], "values": {"formation_energy_eV_per_atom": -0.748, "energy_above_hull_meV_per_atom": 12, "cohesive_energy_eV_per_atom": 4.47, "band_gap_eV": 0.0, "states_at_fermi_level_per_eV_per_atom": 0.46, "unenhanced_sommerfeld_coefficient_mJ_per_K2_per_mol_of_atoms": 1.08, "density_g_per_cm3": 11.12, "volume_Å3_per_atom": 21.7, "magnetic_order": "none", "formation_energy_with_spin_orbit_eV_per_atom": -0.717, "band_gap_with_spin_orbit_eV": 0.0, "states_at_fermi_level_with_spin_orbit_per_eV_per_atom": 0.46, "dimensions_of_bonding": 3, "is_polar": false, "nearest_neighbours_Å": {"Pt–In": 2.67, "Sr–Pt": 3.18}, "neighbours": {"Sr": "8 Pt (2 at 3.18, 4 at 3.36 and 2 at 3.56 Å) and 8 In (4 at 3.54, 2 at 3.82 and 2 at 3.83 Å)", "Pt1": "7 In (2 at 2.73, 4 at 2.77 and 1 at 2.93 Å) and 2 Sr at 3.56 Å", "Pt2": "4 In (1 at 2.67, 2 at 2.80 and 1 at 2.92 Å), 3 Pt (2 at 2.70 and 1 at 3.35 Å) and 3 Sr (1 at 3.18 and 2 at 3.36 Å)", "In1": "7 Pt (4 at 2.80, 2 at 2.92 and 1 at 2.93 Å) and 4 In at 3.49 Å", "In2": "4 Pt (1 at 2.67, 1 at 2.73 and 2 at 2.77 Å), 5 In (1 at 3.05, 2 at 3.14 and 2 at 3.49 Å) and 3 Sr (2 at 3.54 and 1 at 3.82 Å)"}, "lowest_mixture_of_other_formulas": [{"formula": "SrPt2In2", "space_group": "P2_1/m", "share_of_atoms": 0.714, "formation_energy_eV_per_atom": -0.813, "structure_is_from": "Alexandria"}, {"formula": "PtIn", "space_group": "P6_3/mmc", "share_of_atoms": 0.286, "formation_energy_eV_per_atom": -0.626, "structure_is_from": "OQMD"}], "energy_above_that_mixture_meV_per_atom": 12}, "structure": {"origin_choice": 2, "cell": {"a": 4.412, "b": 7.776, "c": 8.857}, "sites": [["Sr", "2a", 0.25, 0.25, 0.2217], ["Pt", "2b", 0.25, 0.75, 0.4629], ["Pt", "4e", 0.25, 0.0345, 0.9172], ["In", "2b", 0.25, 0.75, 0.1316], ["In", "4e", 0.25, 0.0538, 0.6166]], "relaxed_in": "r²SCAN", "before_relaxation": {"source": "a calculated one from the Open Quantum Materials Database", "space_group": "Pmmn", "origin_choice": 2, "cell": {"a": 4.449, "b": 7.791, "c": 8.965}, "sites": [["Sr", "2a", 0.25, 0.25, 0.2193], ["Pt", "2b", 0.25, 0.75, 0.4611], ["Pt", "4e", 0.25, 0.0341, 0.9172], ["In", "2b", 0.25, 0.75, 0.1317], ["In", "4e", 0.25, 0.0524, 0.6181]]}}, "notes_on_the_results": {"notes": ["The relaxed crystal is itself among the listed phases, one from OQMD.", "No lower state came from starting with parallel spins."]}, "run_times": {"relaxation_and_ground_state": ["The learned potential PET-MAD, first guess at the structure, which DFT may not use (14 atoms): 10 s on 4 vCPUs (AMD EPYC).", "Our DFT code, r²SCAN single point, 4 runs (14 atoms): from 16 s (108 k-points, light settings) to 29 s (108 k-points, spin-polarised, light settings) on 4 vCPUs (AMD EPYC), summing to 90 s.", "Our DFT code, r²SCAN single point (14 atoms, 320 k-points): 15 s on 16 vCPUs (AMD EPYC).", "Our DFT code, r²SCAN relaxation, 2 runs (14 atoms): 16 s (144 k-points, 5 steps) and 30 s (320 k-points, 6 steps) on 16 vCPUs (AMD EPYC).", "Our DFT code, r²SCAN single point with band energies (14 atoms, 160 k-points, bands at 156 k-points): 17 s on 16 vCPUs (AMD EPYC).", "Our DFT code, r²SCAN single point with density of states (14 atoms, 72 k-points, 576-point k-mesh for the density of states): 16 s on 16 vCPUs (AMD EPYC).", "Our DFT code, r²SCAN+SOC single point with density of states (14 atoms, 72 k-points, 576-point k-mesh for the density of states): 54 s on 16 vCPUs (AMD EPYC).", "Together these used 46 vCPU-minutes."]}}